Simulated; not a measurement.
{"formula": "ScSb2S4Br", "space_group": "C2/m", "property": "Mössbauer parameters", "of": {"nucleus": "121Sb"}, "method": {"name": "r²SCAN+rVV10", "program": "dft", "known_error": "In our tests its isomer shifts missed 16 measured ones by 0.5 mm/s on average, and its quadrupole couplings missed 83 measured ones of various elements, three of them Sb's, by 10% in the median."}, "notes": ["The parameters are for atoms at rest. Velocities are for the γ ray of 37.13 keV. The coupling is eQVzz, for the ground level's tabulated quadrupole moment Q of −543 mb (Stone, IAEA, INDC(NDS)-0833, 2021). A site's number counts its element's sites in the structure's order.", "The isomer shift is against InSb, from the density at the nucleus by a straight line that is fitted to the measured shifts of 16 sites. In our tests that line put InSb itself at +0.47 mm/s, and not at zero. How well it ranks similar crystals hasn't been tested.", "Spin–orbit coupling is left out, which can move the gradients at and beside Sb. In our tests it moved some heavy elements' by next to nothing, and Bi's in Bi₂Se₃ by over half.", "The remaining notes are on the crystal's structure and ground state.", "The gap in r²SCAN+rVV10 is typically 20 to 30% too narrow, by our tests."], "structure": {"cell": {"a": 20.238, "b": 3.82, "c": 11.735, "beta": 119.15}, "sites": [["Sc", "4i", 0.1646, 0, 0.4417], ["Sb", "4i", 0.206, 0, 0.0986], ["Sb", "4i", 0.454, 0, 0.2141], ["S", "4i", 0.0385, 0, 0.2162], ["S", "4i", 0.181, 0, 0.8704], ["S", "4i", 0.2913, 0, 0.6457], ["S", "4i", 0.3983, 0, 0.9735], ["Br", "4i", 0.3931, 0, 0.4637]], "relaxed_in": "r²SCAN+rVV10", "starting_structure": "a guess, made by putting other elements into another crystal's structure, and relaxing or resizing it with learned potentials"}, "values": {"sites": {"Sb1": {"isomer_shift_mm_per_s": -6.5, "quadrupole_coupling_mm_per_s": 8.88, "Vzz_1e21_V_per_m2": -20.2, "asymmetry": 0.1, "Vzz_axis": "at 16° to its shortest bond (to S)"}, "Sb2": {"isomer_shift_mm_per_s": -5.67, "quadrupole_coupling_mm_per_s": 9.45, "Vzz_1e21_V_per_m2": -21.5, "asymmetry": 0.19, "Vzz_axis": "at 33° to its shortest bond (to S)"}}, "mean_isomer_shift_mm_per_s": -6.08}, "ground_state": {"method": "r²SCAN+rVV10", "program": "dft", "energy_above_hull_meV_per_atom": 0, "magnetic_order": "none"}, "notes_on_the_results": {"notes": ["By Löwdin's projections, Sb1's valence shell holds 1.88 s and 2.34 p electrons, of which the p orbital along the axis of Vzz holds 0.86 electrons, and the two across it 0.74 each on average; Sb2's valence shell holds 1.86 s and 2.38 p electrons, of which the p orbital along the axis of Vzz holds 0.90 electrons, and the two across it 0.74 each on average. These counts move charge from anions to cations, so they compare only between sites with like neighbours, and to about 0.03 electron. In our tests an imbalance of under 0.2 electron followed the gradient poorly. In a few test crystals an s electron was worth about −19 mm/s of shift, and a p electron +1."]}, "run_times": {"this_property": ["r²SCAN+rVV10 single point with electric field gradients (16 atoms, 120 k-points): 6 s on 16 vCPUs (AMD EPYC).", "r²SCAN+rVV10 single point (16 atoms, 120 k-points): 8 s on 16 vCPUs (AMD EPYC).", "Together these used 3.7 vCPU-minutes."]}}